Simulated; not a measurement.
{"formula": "HfTa3Mn8", "space_group": "P3m1", "property": "relaxed structure and formation energy", "method": {"name": "r²SCAN", "program": "dft", "known_error": "On magnetic metals in our tests, it missed measured formation enthalpies by 0.08 eV per atom and volumes by 2% on average. Its competing phases and elements may have used any of our builds. Put on one zero, their energies agreed within 0.13 meV per atom in nine of ten, but about one magnetic run in fifty ended in another state."}, "notes": ["A learned potential took the relaxation's first steps, and DFT finished it. No distortion of lower symmetry was looked for, except any that an order of spins or orbitals brings, so the crystal may be unstable against one.", "In our tests the cohesive energies of 22 transition metals missed by 0.4 eV per atom on average, and a compound carries its elements' errors in proportion.", "The states at the Fermi level are averaged over about 0.1 eV.", "A label such as Ta1 counts that element's sites, in the structure's order.", "The formation energy is relative to hcp Hf, bcc Ta and antiferromagnetic δ-Mn (lower in r²SCAN than its usual form).", "Our list of phases has no other structure of this formula, so none was compared.", "r²SCAN can give a metal moments that are too large, or that the real one lacks, and can choose the wrong order."], "caution": "Some of these results are doubtful; see the notes after them.", "structure": {"cell": {"a": 4.984, "c": 8.115}, "sites": [["Hf", "1a", 0, 0, 0], ["Ta", "1a", 0, 0, 0.3771], ["Ta", "1b", "1/3", "2/3", 0.5022], ["Ta", "1b", "1/3", "2/3", 0.8655], ["Mn", "1c", "2/3", "1/3", 0.4389], ["Mn", "1c", "2/3", "1/3", 0.9335], ["Mn", "3d", 0.4957, 0.5043, 0.1893], ["Mn", "3d", 0.8381, 0.1619, 0.6842]], "relaxed_in": "r²SCAN", "before_relaxation": {"source": "a guess, made by putting other elements into another crystal's structure, and relaxing or resizing it with learned potentials", "space_group": "P3m1", "cell": {"a": 4.88, "c": 8.022}, "sites": [["Hf", "1a", 0, 0, 0], ["Ta", "1a", 0, 0, 0.3774], ["Ta", "1b", "1/3", "2/3", 0.4994], ["Ta", "1b", "1/3", "2/3", 0.8616], ["Mn", "1c", "2/3", "1/3", 0.4359], ["Mn", "1c", "2/3", "1/3", 0.9369], ["Mn", "3d", 0.499, 0.501, 0.1911], ["Mn", "3d", 0.834, 0.166, 0.6815]]}}, "values": {"formation_energy_eV_per_atom": -0.083, "energy_above_hull_meV_per_atom": 36, "cohesive_energy_eV_per_atom": 4.75, "band_gap_eV": 0.0, "states_at_fermi_level_per_eV_per_atom": 0.66, "unenhanced_sommerfeld_coefficient_mJ_per_K2_per_mol_of_atoms": 1.56, "density_g_per_cm3": 11.04, "volume_Å3_per_atom": 14.55, "magnetic_order": "ferrimagnetic", "kind_of_order_is_decided_in_this_method": false, "net_moment_μB_per_formula_unit": 5.24, "formation_energy_with_spin_orbit_eV_per_atom": -0.088, "band_gap_with_spin_orbit_eV": 0.0, "states_at_fermi_level_with_spin_orbit_per_eV_per_atom": 0.67, "dimensions_of_bonding": 3, "is_polar": true, "nearest_neighbours_Å": {"Mn–Mn": 2.42, "Ta–Mn": 2.86, "Hf–Mn": 2.92}, "neighbours": {"Hf": "12 Mn (3 at 2.92 and 9 at 2.93 Å) and 4 Ta (1 at 3.06 and 3 at 3.08 Å)", "Ta1": "12 Mn (3 at 2.86 and 9 at 2.92 Å), 3 Ta at 3.05 Å and 1 Hf at 3.06 Å", "Ta2": "12 Mn (9 at 2.90 and 3 at 2.92 Å) and 4 Ta (1 at 2.95 and 3 at 3.05 Å)", "Ta3": "12 Mn (6 at 2.89, 3 at 2.93 and 3 at 2.98 Å), 1 Ta at 2.95 Å and 3 Hf at 3.08 Å", "Mn1": "6 Mn (3 at 2.48 and 3 at 2.51 Å) and 6 Ta at 2.92 Å [icosahedron]", "Mn2": "6 Mn (3 at 2.51 and 3 at 2.55 Å), 3 Hf at 2.93 Å and 3 Ta at 2.93 Å [icosahedron]", "Mn3": "6 Mn at 2.43 to 2.56 Å, 4 Ta (1 at 2.90, 2 at 2.92 and 1 at 2.98 Å) and 2 Hf at 2.93 Å [icosahedron]", "Mn4": "6 Mn at 2.42 to 2.56 Å, 5 Ta (1 at 2.86, 2 at 2.89 and 2 at 2.90 Å) and 1 Hf at 2.92 Å [icosahedron]"}, "lowest_mixture_of_other_formulas": [{"formula": "TaMn2", "space_group": "P6_3/mmc", "share_of_atoms": 0.75, "formation_energy_eV_per_atom": -0.095, "structure_is_from": "the Materials Project"}, {"formula": "HfMn2", "space_group": "P6_3/mmc", "share_of_atoms": 0.25, "formation_energy_eV_per_atom": -0.192, "structure_is_from": "the Materials Project"}], "energy_above_that_mixture_meV_per_atom": 36}, "notes_on_the_results": {"notes": ["The values with spin–orbit coupling rest on a further run, with no atom moved and the spins started along c. All the others leave it out. The coupling's change in the states at the Fermi level is only rough, above all near a band's edge, since its tetrahedra aren't corrected for the bands' curvature.", "The hull is built from a list of measured and predicted phases of these elements, in the same method. Most of those were relaxed by a learned potential and then loosely by DFT, which in a few left the potential's cell as it was. Where a further search of such a phase's structure and magnetic order ended lower and lowers the hull, that result counts.", "The relaxed crystal is itself among the listed phases, one built by analogy with a form of HfNb₃Mn₈.", "The magnetic order is undecided, since the runs disagree on how the lowest states rank.", "In its magnetic order, a distortion strains the crystal by up to 0.9% and shifts atoms by up to 0.08 Å, which is averaged out in the structure that is given."]}, "run_times": {"relaxation_and_ground_state": ["The learned potential PET-OMat, first guess at the structure, which DFT may not use (12 atoms): 10 s on 4 vCPUs (AMD EPYC).", "r²SCAN single point, 2 runs (12 atoms, spin-polarised): 66 s (75 k-points) and 91 s (288 k-points, light settings) on 4 vCPUs (AMD EPYC).", "r²SCAN relaxation, with its SCF unconverged (12 atoms, 288 k-points, spin-polarised, 3 steps): 6.4 min on 16 vCPUs (AMD EPYC).", "r²SCAN relaxation (12 atoms, 288 k-points, spin-polarised, 12 steps): 18 min on 16 vCPUs (AMD EPYC).", "r²SCAN single point, 15 runs (12 atoms, 288 k-points, light settings): from 27 s to 63 s (both of those: spin-polarised) on 4 vCPUs (AMD EPYC), summing to 10 min.", "r²SCAN single point, 47 runs (spin-polarised): from 18 s (24 atoms, 144 k-points, light settings) to 95 s (12 atoms, 540 k-points) on 16 vCPUs (AMD EPYC), summing to 24 min.", "r²SCAN relaxation, 6 runs (spin-polarised): from 57 s (24 atoms, 144 k-points, 6 steps) to 1.8 min (12 atoms, 288 k-points, 8 steps) on 16 vCPUs (AMD EPYC), summing to 7.9 min.", "r²SCAN single point with band energies (12 atoms, 480 k-points, bands at 356 k-points, spin-polarised): 90 s on 16 vCPUs (AMD EPYC).", "r²SCAN single point with density of states (12 atoms, 108 k-points, 864-point k-mesh for the density of states, spin-polarised): 37 s on 16 vCPUs (AMD EPYC).", "r²SCAN+SOC single point with density of states (12 atoms, 108 k-points, 864-point k-mesh for the density of states): 2.3 min on 16 vCPUs (AMD EPYC).", "Together these used 17 vCPU-hours."]}}